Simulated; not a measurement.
{"formula": "FeSn2", "space_group": "Fm-3m", "property": "magnetic ground state among collinear orders", "method": {"name": "r²SCAN", "program": "dft", "known_error": "On metals of V to Ni other than oxides and halides in our tests, it told rightly whether a magnet has a net moment or is an antiferromagnet in 82 of 96, made strong magnets' net moments 14% too large on average, and gave moments to 13 of 22 that have no magnetic order. Its competing phases and elements may have used any of our builds. Put on one zero, their energies agreed within 0.13 meV per atom in nine of ten, but about one magnetic run in fifty ended in another state."}, "notes": ["The moments are spins alone, and a site's is that within a sphere whose radius is about 0.4 of its atom's shortest bond.", "The values with spin–orbit coupling rest on a further run, with no atom moved and the spins started along c. All the others leave it out.", "r²SCAN puts the magnetic metals Cr, Fe and Co too low in energy beside many of their compounds, so one that has been made can seem unstable, most of all where that element is among its competing phases. r²SCAN puts grey tin, the reference for Sn, about 0.1 eV per atom too far below white tin, the metal (against the real difference in Mehl et al., arXiv:2010.07168). So a metal's formation energy can be about 0.1 eV too high for each Sn atom, as our fit to measured intermetallics also finds, with a wide scatter. That changes its energy above the hull only where elemental Sn is a competing phase.", "Plain r²SCAN's moments in the antiferromagnetic metals that we tested were about right where the measured ones are large, but 1 to 2 μB too high where those are about 2 μB or less. Plain r²SCAN also gives moments, small or large, to many metals that have no magnetic order."], "caution": "Some of these results are doubtful; see the notes after them.", "values": {"magnetic_order": "antiferromagnetic", "kind_of_order_is_decided_in_this_method": true, "net_moment_μB_per_formula_unit": 0.0, "site_moments_μB": {"Fe": [2.67, -2.67]}, "with_spin_orbit": {"sizes_of_spin_moments_μB": {"Fe": 2.65}}, "without_it_on_the_same_k_points": {"sizes_of_spin_moments_μB": {"Fe": 2.65}}, "list_of_orders": [{"order": "the ground state's order (spins opposed in 2/3 of the Fe–Fe pairs at 4.52 Å and none at 6.39 Å)", "energy_meV_per_magnetic_atom": -43}, {"order": "spins opposed in 2/3 of the Fe–Fe pairs at 4.52 Å and 1/3 at 6.39 Å", "energy_meV_per_magnetic_atom": -40}, {"order": "spins opposed in half of the Fe–Fe pairs at 4.52 Å and all at 6.39 Å", "energy_meV_per_magnetic_atom": -22}, {"order": "parallel spins", "energy_meV_per_magnetic_atom": 0}]}, "structure": {"cell": {"a": 6.394}, "sites": [["Fe", "4a", 0, 0, 0], ["Sn", "8c", 0.25, 0.25, 0.25]], "relaxed_in": "r²SCAN", "starting_structure": "a calculated one from the Alexandria database"}, "ground_state": {"method": "r²SCAN", "program": "dft", "energy_above_hull_meV_per_atom": 206}, "notes_on_the_results": {"notes": ["By their coarse meshes of k-points, the list's energies can be several meV off.", "Another structure of this formula, a measured one (COD 8102963) in space group I4/mcm, lies 81 meV per atom below the crystal.", "Spins are opposed in 2/3 of the Fe–Fe pairs at 4.52 Å and in none at 6.39 Å. The spins form alternating (100) layers, 3.2 Å apart.", "This is the lowest state found from five collinear starts. The list's distances and energies, per Fe, are from rougher runs with fewer k-points, on the structure relaxed from parallel spins. With the two compared states relaxed and with the full k-points, this state lies 43 meV per Fe below parallel spins. The list leaves out the state without moments, which lies at +792.", "In its magnetic order, a distortion strains the crystal by up to 1.3%, which is averaged out in the structure that is given."]}}